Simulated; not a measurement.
{"formula": "SrNi4Sn2", "space_group": "I4/mcm", "property": "dilute substitutional solute", "of": {"solute": "Au"}, "method": {"name": "r²SCAN supercell, relaxed in a fixed cell and corrected for its strain", "program": "dft", "known_error": "In pure non-magnetic metals, plain r²SCAN missed 22 measured heats of solution by 0.13 eV on average and up to 0.5, 32 changes of volume by 0.6 Å³ and up to 3.8, with transition metals' the worst, and 18 bindings with a vacancy by 0.07 eV and up to 0.2, and all three heats at saturation were 0.3 to 0.7 eV too high; no compound was checked."}, "notes": ["One atom of Au took the place of one of Ni or Sn or Sr in a supercell of 56 atoms that repeats every 11.0 Å, and the atoms were relaxed in the fixed cell. Each of three unlike sites was calculated.", "The values leave out spin–orbit coupling."], "caution": "Some of these results are doubtful; see the notes after them.", "values": {"replaces": "Ni", "heat_of_solution_from_its_element_eV": 0.07, "chemical_potential_of_the_replaced_atom_for_that_heat_from_its_element_eV": 0.0, "heat_of_solution_at_saturation_eV": 0.93, "change_of_volume_Å3_per_solute_atom": 9.7}, "structure": {"cell": {"a": 7.839, "c": 7.718}, "sites": [["Sr", "4a", 0, 0, 0.25], ["Ni", "16l", 0.1345, 0.6345, 0.1615], ["Sn", "8h", 0.3392, 0.8392, 0]], "relaxed_in": "r²SCAN", "starting_structure": "a calculated one from the Materials Project"}, "ground_state": {"method": "r²SCAN", "program": "dft", "energy_above_hull_meV_per_atom": 17, "magnetic_order": "none"}, "notes_on_the_results": {"notes": ["Its heat of solution on Ni is 0.07 eV, counted from fcc Au (space group Fm-3m). That is for the growth of the host that favours the solute most, with a chemical potential, counted from the element at 0 K, of 0.00 eV for Ni, in equilibrium with elemental Ni. The heat would be 0.27 eV on Sn and 0.80 eV on Sr, in the growth that favours each. At saturation the heat on Ni is 0.93 eV, with chemical potentials, counted from the elements at 0 K, of −0.85 eV for Au and 0.00 eV for Ni, in equilibrium with elemental Ni, solid SrSn from the Materials Project and solid SrAuSn from the Materials Project. The higher the heat at saturation, the less dissolves.", "With the Au on Ni, relaxing moves the nearest atoms: 5 Ni by between 0.12 Å inwards and 0.16 Å outwards; 4 Sn by 0.06 to 0.18 Å outwards. The Au ends 0.04 Å off the site, and as nearest neighbours has 5 Ni at 2.58 to 2.83 Å and 4 Sn at 2.69 to 2.82 Å. By the cell's stress and the host's bulk modulus, each atom of Au would swell the crystal by 9.7 Å³, or 57% of a mean atom's volume. For the fixed cell's strain, 0.02 eV has been taken off its energy there. The solute is set against the supercell relaxed without it, which lies 0.05 eV under the undistorted crystal. This state has no moments, and no run started with one on the solute.", "On Sn the Au would change the volume by −2.4 Å³, and has 8 Ni at 2.60 to 2.67 Å. On Sr it would change the volume by −11.5 Å³, and has 8 Ni at 2.81 to 3.13 Å, 1 Sr at 3.48 Å and 8 Sn at 3.48 to 3.60 Å.", "No site between the atoms was calculated. Each cell was relaxed again after the Au had been pushed 0.3 Å off its place, so that no symmetry could hold it. That lowered the cell's energy by 0.14 eV for the lone Au on Sr, and the results above are for that form. A lower form may still have been missed. Zero-point motion and the entropy of vibrations are left out."]}, "run_times": {"this_property": ["Choice of a supercell: 2 s on 16 vCPUs (AMD EPYC).", "r²SCAN single point, 14 runs: from 11 s (14 atoms, 576 k-points) to 5.3 min (56 atoms, 144 k-points) on 16 vCPUs, summing to 27 min.", "r²SCAN relaxation in a fixed cell, 10 runs (56 atoms, 16 k-points): from 26 s to 88 s (both of those: 5 steps) on 16 vCPUs, summing to 9.0 min.", "Together these used 9.6 vCPU-hours.", "Its runs, timed or not, include those on the perfect crystal, but not any shared ones behind its elements' energies and its competing phases."]}}